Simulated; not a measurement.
{"formula": "MnSeO4·5H2O", "space_group": "P-1", "property": "band gap and magnetic moments under pressure", "method": {"name": "r²SCAN+U+rVV10 (U = 1.7 eV on Mn), from cells of slightly less and more volume with the shape and atoms relaxed, at 0 K", "program": "dft", "known_error": "In our tests of r²SCAN on nine mostly stiff crystals without moments, the gap's dE/d ln V was on average 1.0 eV from the measured one and its dE/dP 7 meV per GPa, though a soft crystal's error per GPa can be many times that, and those tests say nothing of a magnet's slopes."}, "notes": ["Its molecules, chains or layers are only weakly bound to one another, so the modulus, and any slope per GPa, is rough.", "The remaining notes are on the crystal's structure and ground state.", "In our tests on oxides of divalent Mn or Ni, the gap in r²SCAN with a U was mostly too narrow, by up to 1.8 eV.", "r²SCAN+U+rVV10 can choose the wrong magnetic order, or give one to a crystal that really has none."], "caution": "The crystal's structure or ground state is in some doubt; see the notes after the results.", "values": {"gap_slope_with_pressure_meV_per_GPa": -72.6, "gap_slope_with_log_volume_eV": 2.47, "least_direct_gap_slope_with_log_volume_eV": 2.46, "log_moment_slope_with_log_volume": 0.0, "hydrostatic_bulk_modulus_GPa": 34.0}, "structure": {"cell": {"a": 6.235, "b": 6.333, "c": 10.614, "alpha": 76.39, "beta": 82.23, "gamma": 70.71}, "sites": [["Mn", "1a", 0, 0, 0], ["Mn", "1g", 0, 0.5, 0.5], ["H", "2i", 0.103, 0.3219, 0.0973], ["H", "2i", 0.1304, 0.1481, 0.7102], ["H", "2i", 0.1656, 0.6207, 0.8774], ["H", "2i", 0.2231, 0.8012, 0.5112], ["H", "2i", 0.2526, 0.6203, 0.6442], ["H", "2i", 0.2621, 0.9362, 0.2977], ["H", "2i", 0.2955, 0.1089, 0.3702], ["H", "2i", 0.3592, 0.1518, 0.6301], ["H", "2i", 0.3599, 0.1739, 0.8678], ["H", "2i", 0.447, 0.901, 0.8911], ["Se", "2i", 0.3573, 0.5244, 0.211], ["O", "2i", 0.0275, 0.7285, 0.9088], ["O", "2i", 0.1491, 0.7033, 0.5752], ["O", "2i", 0.174, 0.7841, 0.1757], ["O", "2i", 0.1947, 0.1879, 0.6229], ["O", "2i", 0.2918, 0.4038, 0.3604], ["O", "2i", 0.3146, 0.0354, 0.8986], ["O", "2i", 0.3402, 0.9462, 0.3685], ["O", "2i", 0.3538, 0.367, 0.1092], ["O", "2i", 0.3866, 0.4498, 0.7933]], "relaxed_in": "r²SCAN+U+rVV10 (U = 1.7 eV on Mn)", "starting_structure": "a measured one from the Crystallography Open Database"}, "ground_state": {"method": "r²SCAN+U+rVV10", "program": "dft", "energy_above_hull_meV_per_atom": 14, "band_gap_eV": 2.78, "magnetic_order": "ferromagnetic", "kind_of_order_is_decided_in_this_method": false}, "notes_on_the_results": {"notes": ["With 2% less and more volume (steps of 0.02 in ln V), and the shape and atoms relaxed, in the same magnetic order, the pressure changes by +0.71 and −0.64 GPa, which is a bulk modulus of 34.0 GPa. Each 1% of volume changes a by 0.18%, b by 0.31% and c by 0.59%, and the angles too.", "The r²SCAN+U+rVV10 gap changes by −49 meV when squeezed and by +50 meV when stretched, so dE/d ln V is 2.47 eV and dE/dP is −72.6 meV per GPa.", "The gap stays direct, so the least direct gap has nearly the same slope.", "The integral of the spin density's size, which is 0.24 μB per atom, changes by 0.00% when squeezed and by 0.00% when stretched, so d ln m/d ln V is 0.00. The net moment doesn't change.", "The remaining notes are on the crystal's structure and ground state.", "The magnetic order is undecided, since the lowest states are too close to rank with confidence.", "The gap depends on the order: in r²SCAN+U+rVV10 and on the same k-points, another state, with opposed spins and no net moment, has a gap that is 0.08 eV wider."]}, "run_times": {"this_property": ["r²SCAN+U+rVV10 relaxation in a fixed cell, 11 runs (42 atoms, 108 k-points, spin-polarised): from 33 s (2 steps) to 2.1 min (6 steps) on 16 vCPUs (AMD EPYC), summing to 15 min.", "r²SCAN+U+rVV10 single point with band energies, 3 runs (42 atoms, 108 k-points, spin-polarised): from 39 s (bands at 63 k-points) to 48 s (bands at 78 k-points) on 16 vCPUs (AMD EPYC), summing to 2.1 min.", "Together these used 4.6 vCPU-hours."]}}